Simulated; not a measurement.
{"formula": "C12H14CdCl4N2", "space_group": "P2_1/c", "property": "Bader charges", "method": {"name": "r²SCAN+rVV10, with Bader's analysis of the density", "program": "our DFT code", "known_error": "In our tests on over 100 crystals, our DFT code's and VASP's mean charges of an element differed by 0.01 e in the median, and by about 0.3 e at most, in perchlorates, where our DFT code's match a calculation with all the electrons."}, "notes": ["Sites are numbered by element in the order of the structure's list, and are given only where an element's atoms differ by 0.05 e or more.", "A Bader charge is not an oxidation state: in a salt it's usually smaller, and in an alloy it also counts how the atoms share the space.", "Our own script averages the atoms' charges, and gives any maximum of the density on a bond between two like atoms of a non-metal or metalloid to those atoms.", "The remaining notes are on the crystal's structure and ground state.", "The gap in r²SCAN+rVV10 is typically 20 to 30% too narrow, by our tests."], "values": {"mean_charges_e": {"N": -1.19, "H": 0.25, "Cd": 1.22, "C": 0.03, "Cl": -0.7}, "charges_of_unlike_sites_e": {"H1": 0.5, "H2": 0.49, "H3": 0.49, "H4": 0.09, "H5": 0.09, "H6": 0.06, "H7": 0.06, "C1": 0.25, "C2": 0.01, "C3": 0.0, "C4": -0.03, "C5": -0.03, "C6": -0.02}, "mean_basin_volumes_Å3": {"N": 13.2, "H": 4.7, "Cd": 15.5, "C": 11.0, "Cl": 30.9}}, "structure": {"cell": {"a": 14.741, "b": 7.178, "c": 7.238, "beta": 98.87}, "sites": [["N", "4e", 0.1739, 0.0249, 0.6067], ["H", "4e", 0.1302, 0.5639, 0.0223], ["H", "4e", 0.1533, 0.1611, 0.5726], ["H", "4e", 0.1651, 0.4915, 0.246], ["H", "4e", 0.2426, 0.6938, 0.8627], ["H", "4e", 0.315, 0.2047, 0.8007], ["H", "4e", 0.4012, 0.7035, 0.8057], ["H", "4e", 0.4743, 0.1978, 0.7472], ["Cd", "2a", 0, 0, 0], ["C", "4e", 0.2698, 0.0061, 0.5837], ["C", "4e", 0.2942, 0.61, 0.947], ["C", "4e", 0.3349, 0.1149, 0.6933], ["C", "4e", 0.3847, 0.6133, 0.9157], ["C", "4e", 0.4251, 0.1103, 0.661], ["C", "4e", 0.452, 0.501, 0.0193], ["Cl", "4e", 0.0245, 0.6923, 0.8159], ["Cl", "4e", 0.1749, 0.0457, 0.039]], "relaxed_in": "r²SCAN+rVV10", "starting_structure": "a measured one from the Crystallography Open Database"}, "ground_state": {"method": "r²SCAN+rVV10", "program": "our DFT code", "energy_above_hull_meV_per_atom": 135, "magnetic_order": "none"}, "notes_on_the_results": {"notes": ["The basins leave out 4% of the cell, where the density is under 0.001 electrons per bohr³."]}, "run_times": {"this_property": ["Our DFT code, r²SCAN+rVV10 single point with Bader charges (66 atoms, 48 k-points): 34 s on 16 vCPUs (AMD EPYC)."]}}